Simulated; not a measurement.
{"formula": "LiLaCd2O4", "space_group": "Cmcm", "property": "band gap", "method": {"name": "HSE06, without phonons or spin–orbit coupling, but for the values that name the coupling", "program": "dft", "known_error": "In our tests on 31 oxides and halides of Zn, Cd, Ga, In, Ge, Sn or Sb, HSE06's gap was nearly always narrower than the measured one, by 0.55 eV on average."}, "notes": ["Coordinates of k are in the reciprocal axes of the conventional cell."], "structure": {"cell": {"a": 3.394, "b": 10.981, "c": 11.115}, "sites": [["Li", "4c", 0, 0.1551, 0.25], ["La", "4c", 0, 0.888, 0.25], ["Cd", "8f", 0, 0.3693, 0.5511], ["O", "4a", 0, 0, 0], ["O", "4c", 0, 0.5542, 0.25], ["O", "8f", 0, 0.2748, 0.1277]], "relaxed_in": "r²SCAN", "starting_structure": "a calculated one from the Alexandria database"}, "values": {"band_gap_eV": 3.08, "gap_type": "indirect, but nearly direct", "valence_top_at": "zone-boundary point k = (0, 1, 0)", "conduction_bottom_at": "Γ", "least_direct_gap_eV": 3.1, "least_direct_gap_at": "Γ", "band_gap_with_spin_orbit_eV": 3.08}, "ground_state": {"method": "r²SCAN", "program": "dft", "energy_above_hull_meV_per_atom": 40, "band_gap_eV": 2.23, "magnetic_order": "none"}, "notes_on_the_results": {"notes": ["Spin–orbit coupling doesn't change the gap in r²SCAN on this structure, and so is taken not to change HSE06's."]}, "run_times": {"this_property": ["HSE06 single point with band energies (16 atoms, 54 k-points, bands at 6 k-points): 21 s on 16 vCPUs (Intel Xeon).", "r²SCAN+SOC single point with band energies (16 atoms, 48 k-points, with a search for the band edges over many further k-points): 22 s on 16 vCPUs (Intel Xeon).", "Together these used 11 vCPU-minutes.", "Of these, the runs added for a study of the band edges with spin–orbit coupling (methods run: r²SCAN+SOC) used 5.9 vCPU-minutes.", "A calculation may also rest on runs that weren't added for it."]}}